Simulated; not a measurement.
{"formula": "ScHf2Ga9", "space_group": "P4/mmm", "property": "Bader charges", "method": {"name": "r²SCAN, with Bader's analysis of the density", "program": "our DFT code", "known_error": "In our tests on over 100 crystals, our DFT code's and VASP's mean charges of an element differed by 0.01 e in the median, and by about 0.3 e at most, in perchlorates, where our DFT code's match a calculation with all the electrons."}, "notes": ["A Bader charge is not an oxidation state: in a salt it's usually smaller, and in an alloy it also counts how the atoms share the space.", "Our own script averages the atoms' charges, and gives any maximum of the density on a bond between two like atoms of a non-metal or metalloid to those atoms.", "Electrons between the atoms, as in an electride, count as an atom's unless the density has a maximum there.", "The values leave out spin–orbit coupling."], "values": {"mean_charges_e": {"Sc": 1.4, "Hf": 1.31, "Ga": -0.45}, "mean_basin_volumes_Å3": {"Sc": 11.1, "Hf": 14.9, "Ga": 17.8}}, "structure": {"cell": {"a": 4.063, "c": 12.201}, "sites": [["Sc", "1a", 0, 0, 0], ["Hf", "2g", 0, 0, 0.3342], ["Ga", "1c", 0.5, 0.5, 0], ["Ga", "2e", 0, 0.5, 0.5], ["Ga", "2h", 0.5, 0.5, 0.3326], ["Ga", "4i", 0, 0.5, 0.1658]], "relaxed_in": "r²SCAN", "starting_structure": "a calculated one from the Alexandria database"}, "ground_state": {"method": "r²SCAN", "program": "our DFT code", "energy_above_hull_meV_per_atom": 24, "magnetic_order": "none"}, "run_times": {"this_property": ["Our DFT code, r²SCAN single point with Bader charges (12 atoms, 432 k-points): 32 s on 4 vCPUs (AMD EPYC)."]}}